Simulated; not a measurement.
{"formula": "Nb3In", "space_group": "Pm-3n", "property": "surface energy and work function", "of": {"face": "(1 0 0)", "termination": "half a plane of Nb, with Nb2In at 1.33 Å beneath it as cut"}, "method": {"name": "r²SCAN on a slab", "program": "dft", "known_error": "In our r²SCAN tests, work functions were 0.2 eV too low on average and up to 0.7 (37 faces of 16 crystals), and five elements' mean surface energies within 21% of measurement; compounds' are untested."}, "notes": ["The surface stress is rough: in our test on one face of a metal, it went from 0.8 to 1.9 N/m with the mesh and the thickness.", "The cut leaves half of one plane on each side, and a face that ends in a whole plane can have very different values.", "The cut breaks 32.0 Nb–Nb (2.65 to 3.25 Å) and 21.3 Nb–In (2.97 Å) bonds per nm², for the two new faces together.", "The slab is bare and stoichiometric. A learned potential (PET-OMat) chose its cut and starting positions, from which r²SCAN relaxed it, with its middle held. A reconstruction may have been missed, and no other thickness was tried.", "The remaining notes are on the crystal's structure and ground state.", "A real form can lie above another if it is made at high pressure or temperature. DFT can also misrank two forms, as r²SCAN puts rutile above anatase, and hcp Co above bcc."], "structure": {"cell": {"a": 5.306}, "sites": [["Nb", "6c", 0.25, 0, 0.5], ["In", "2a", 0, 0, 0]], "relaxed_in": "r²SCAN", "starting_structure": "a measured one from the Crystallography Open Database", "slab": {"atoms": 48, "thickness_A": 15.9, "surface_cell": {"a": 7.5, "b": 7.5, "gamma": 90.0}}}, "values": {"surface_energy_J_per_m2": 1.98, "work_function_eV": 3.92, "tensile_surface_stress_averaged_over_directions_N_per_m": 2.3, "outer_atoms_move_out_from_slab_middle_A": {"Nb": -0.15}}, "ground_state": {"method": "r²SCAN", "program": "dft", "energy_above_hull_meV_per_atom": 33, "magnetic_order": "none"}, "notes_on_the_results": {"notes": ["Another cut of this face gives 2.02 J/m², as the mean of its two sides.", "The remaining notes are on the crystal's structure and ground state.", "The crystal lies 33 meV per atom above another structure of this formula, one from Alexandria in space group P4/mmm."]}, "run_times": {"this_property": ["The learned potential PET-OMat, screening and relaxations of candidate slabs, 3 runs (at most 112 atoms): from 54 s (1 face) to 2.1 min (8 faces) on 16 vCPUs, summing to 4.0 min.", "r²SCAN relaxation in a fixed cell, 6 runs (cell with vacuum): from 3.5 min (24 atoms, 35 k-points, 5 steps) to 15 min (48 atoms, 21 k-points, 6 steps) on 16 vCPUs, summing to 45 min.", "r²SCAN single point, 8 runs: from 41 s (16 atoms, 832 k-points) to 4.5 min (48 atoms, 44 k-points, cell with vacuum) on 16 vCPUs, summing to 15 min.", "r²SCAN single point, 3 runs (8 atoms): from 33 s (1,573 k-points) to 2.8 min (1,440 k-points) on 4 vCPUs (Intel Xeon), summing to 4.9 min.", "Together these used 17 vCPU-hours.", "These runs were for 6 cuts of its faces together."]}}